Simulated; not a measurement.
{"formula": "K4ScPu3O12", "space_group": "I4/m", "property": "orbital make-up of the electronic states", "method": {"name": "r²SCAN+U (U = 1 eV on Pu), with Löwdin's projections of the states", "program": "dft", "known_error": "We haven't tested it with a U on an f shell, and without a U another choice of orbitals often changes a share by 10 to 60% of itself, and typically moves a centre by 0.1 eV, or by 0.3 for an early metal's d and 0.7 for a metal's p."}, "notes": ["The DFT code projects the states on free atoms' orbitals, made orthogonal by Löwdin's method, and our own script averages over energy, so counts and shares are approximate.", "A shell's centre is the mean energy of the middle 80% of its filled states, over all its element's atoms, and its marks are the means around their 10% and 90% points. Its count includes its share of the bonds, so a formally empty shell has one too.", "What a shell has below the lowest energy that is counted, as in the 2s bands of N, O and F, is left out, so its count can be short.", "Energies are from the valence-band top, and states are counted down to −12 eV, or −17 for K 3p. A shell may have gaps between its marks, so its centre is a mean and needn't be a level. Weight in a distant band can pull a mark far out, and the centre too.", "The U lowers the filled states of the shell that it acts on and raises the empty ones, so these figures depend on its size.", "In reality the 5f states of Pu are much changed by spin–orbit coupling and by correlation, which are left out, so their figures are only a rough guide.", "The shares of the highest filled and the lowest empty state are means over any states that are degenerate with them. Those within 0.3 eV can differ, since a flatter band nearby can outweigh that state.", "The rest of the states lies in shells that aren't named, such as most elements' outer s, or in no orbital, as between the atoms. Most metals' empty p shells aren't projected on, so their neighbours' counts and shares take in part of that weight.", "The d shells of Sc and Pu are wide enough to take in part of the neighbours' states, so their weight in the filled states can be too high.", "The remaining notes are on the crystal's structure and ground state.", "With spin–orbit coupling a gap in r²SCAN+U is usually too narrow, so it needn't be nearer the real one than the gap without.", "r²SCAN+U can choose the wrong magnetic order, or give one to a crystal that really has none.", "With a U, an order of the f orbitals can distort a crystal far more than it really does."], "caution": "The crystal's structure or ground state is in some doubt; see the notes after the results.", "structure": {"cell": {"a": 8.392, "c": 8.399}, "sites": [["K", "8f", 0.25, 0.25, 0.25], ["Sc", "2a", 0, 0, 0], ["Pu", "2b", 0, 0, 0.5], ["Pu", "4c", 0, 0.5, 0], ["O", "4d", 0, 0.5, 0.25], ["O", "4e", 0, 0, 0.2527], ["O", "8h", 0.0014, 0.261, 0], ["O", "8h", 0.2444, 0.5053, 0]], "relaxed_in": "r²SCAN+U (U = 1 eV on Pu)", "starting_structure": "a calculated one from the Alexandria database"}, "values": {"filled_shells": {"K 3p": {"electrons_per_atom": 5.9, "centre_eV": -12.0, "lower_mark_eV": -12.1, "upper_mark_eV": -11.9}, "Sc 3d": {"electrons_per_atom": 1.1, "centre_eV": -2.71, "lower_mark_eV": -4.0, "upper_mark_eV": -1.2}, "Pu 6d": {"electrons_per_atom": 1.6, "centre_eV": -3.41, "lower_mark_eV": -4.3, "upper_mark_eV": -2.1}, "Pu 5f": {"electrons_per_atom": 4.7, "centre_eV": -1.96, "lower_mark_eV": -3.3, "upper_mark_eV": -0.3}, "O 2p": {"electrons_per_atom": 4.7, "centre_eV": -2.39, "lower_mark_eV": -4.0, "upper_mark_eV": -0.9}}, "shares_within_0.3_eV_of_the_valence_band_top_percent": {"Pu 5f": 50, "O 2p": 46, "Pu 6d": 1, "Sc 3d": 1, "the rest": 3}, "shares_within_0.3_eV_of_the_conduction_band_bottom_percent": {"Pu 5f": 76, "O 2p": 19, "Sc 3d": 1, "Pu 6d": 1, "the rest": 3}, "shares_of_the_highest_filled_state_percent": {"Pu 5f": 50, "O 2p": 45, "Sc 3d": 1, "Pu 6d": 1, "the rest": 2}, "shares_of_the_lowest_empty_state_percent": {"Pu 5f": 74, "O 2p": 18, "Sc 3d": 3, "Pu 6d": 1, "the rest": 5}, "other_spins_edge_below_the_valence_band_top_eV": 0.08, "other_spins_edge_above_the_conduction_band_bottom_eV": 0.44, "top_and_bottom_have_opposite_spins": false}, "ground_state": {"method": "r²SCAN+U", "program": "dft", "energy_above_hull_meV_per_atom": 52, "magnetic_order": "ferrimagnetic"}, "notes_on_the_results": {"notes": ["The highest energy at which K 3p holds most of the states is −11.88 eV, and the next band begins 6.90 eV above that.", "The remaining notes are on the crystal's structure and ground state.", "The crystal's structure is within 0.1 Å of space group Im-3m.", "The crystal's relaxation began in space group Im-3m with 20 atoms in the primitive cell, and didn't keep that symmetry.", "The ground state's moments on plutonium are the spins alone, without the orbital moments that spin–orbit coupling brings. The real moments on plutonium, and their order, may be quite different, or they may vanish.", "The electrons with a U may settle in several states, and this is the lowest that a search found in this cell."]}, "run_times": {"this_property": ["r²SCAN+U single point with density of states (20 atoms, 5×5×5 k-mesh, 10×10×10 k-mesh for the density of states, spin-polarised): 5.7 min on 16 vCPUs (Intel Xeon)."]}}